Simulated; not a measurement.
{"formula": "Rb2WClF6", "space_group": "P1", "property": "relaxed structure and formation energy", "method": {"name": "r²SCAN+U (U = 3 eV on W)", "program": "dft", "known_error": "On oxides and halides with a U in our tests, it missed measured formation enthalpies by 0.03 eV per atom and volumes by 1% on average. Its competing phases and elements may have used any of our builds. Put on one zero, their energies agreed within 0.13 meV per atom in nine of ten, but about one magnetic run in fifty ended in another state."}, "notes": ["DFT took every step of the relaxation. No distortion of lower symmetry was looked for, except any that an order of spins or orbitals brings, so the crystal may be unstable against one.", "The values with spin–orbit coupling rest on a further run, with no atom moved and the spins started along c. All the others leave it out.", "The hull is built from a list of measured and predicted phases of these elements, in the same method. Most of those were relaxed by a learned potential and then loosely by DFT, which in a few left the potential's cell as it was.", "The energies of the metals with a U, and of O₂, F₂ and Cl₂, each have a shift that is fitted to measured formation enthalpies.", "In our tests on fluorides of Cr and Co, the method favoured the metal's higher valence by about 0.2 eV per metal atom, which bears on the energy above the hull.", "A label such as Rb1 counts that element's sites, in the structure's order.", "The formation energy is relative to bcc Rb, W's fitted energy, Cl₂'s fitted energy and F₂'s fitted energy.", "Our list of phases has no other structure of this formula, so none was compared.", "The formation energy isn't corrected for spin–orbit coupling.", "The gap in r²SCAN+U may be too narrow, but a U on Mo or W can also open a gap in a crystal that is really a metal.", "The magnetic orders were compared without spin–orbit coupling, which is strong on W, and can change which is lowest.", "r²SCAN+U can choose the wrong magnetic order, or give one to a crystal that really has none.", "A U can give moments to a compound with one d electron that really has none, as it does the metal SrVO₃, and VO₂, whose ions really pair."], "caution": "Some of these results are doubtful; see the notes after them.", "structure": {"cell": {"a": 5.718, "b": 5.644, "c": 7.815, "alpha": 70.68, "beta": 71.65, "gamma": 93.23}, "sites": [["Rb", "1a", 0, 0, 0], ["Rb", "1a", 0.3638, 0.3788, 0.4043], ["W", "1a", 0.7047, 0.6677, 0.7006], ["Cl", "1a", 0.4086, -0.017, 0.1964], ["F", "1a", -0.0144, 0.9175, 0.6435], ["F", "1a", 0.4114, 0.4339, 0.7591], ["F", "1a", 0.4919, 0.9126, 0.7022], ["F", "1a", 0.6623, 0.6151, 0.9631], ["F", "1a", 0.7773, 0.7012, 0.4375], ["F", "1a", 0.921, 0.423, 0.7028]], "relaxed_in": "r²SCAN+U (U = 3 eV on W)", "before_relaxation": {"source": "a calculated one from the Alexandria database", "space_group": "P1", "cell": {"a": 5.75, "b": 5.8, "c": 7.917, "alpha": 71.23, "beta": 69.55, "gamma": 78.04}, "sites": [["Rb", "1a", 0, 0, 0], ["Rb", "1a", 0.4317, 0.4681, 0.3669], ["W", "1a", 0.7463, 0.6992, 0.6822], ["Cl", "1a", 0.3848, 0.0773, 0.1806], ["F", "1a", 0.0102, 0.8795, 0.6459], ["F", "1a", 0.4801, 0.5211, 0.7192], ["F", "1a", 0.511, 0.9963, 0.6745], ["F", "1a", 0.6878, 0.6403, 0.9506], ["F", "1a", 0.8274, 0.7395, 0.4128], ["F", "1a", 0.9838, 0.4012, 0.6868]]}}, "values": {"formation_energy_eV_per_atom": -2.766, "energy_above_hull_meV_per_atom": 43, "band_gap_eV": 2.1, "gap_is_direct": false, "least_direct_gap_eV": 2.14, "density_g_per_cm3": 3.77, "volume_Å3_per_atom": 22.23, "magnetic_order": "ferromagnetic", "kind_of_order_is_decided_in_this_method": false, "net_moment_μB_per_formula_unit": 1.0, "band_gap_with_spin_orbit_eV": 2.05, "dimensions_of_bonding": 3, "is_polar": true, "nearest_neighbours_Å": {"W–F": 1.89, "Rb–F": 2.9, "Rb–Cl": 3.15}, "neighbours": {"Rb1 and Rb2": "6 F at 2.90 to 3.22 Å and 2 Cl at 3.15 to 3.22 Å", "W": "6 F (1 at 1.89, 1 at 1.90 and 4 at 1.91 Å) [WF₆ octahedron, angles 84 to 97°]", "Cl": "4 Rb at 3.15 to 3.22 Å", "F1, F2, F3, F4, F5 and F6": "1 W at 1.89 to 1.91 Å and 2 Rb at 2.90 to 3.22 Å"}, "lowest_mixture_of_other_formulas": [{"formula": "RbWF6", "space_group": "P-1", "share_of_atoms": 0.8, "formation_energy_eV_per_atom": -2.958, "structure_is_by_analogy": true}, {"formula": "RbCl", "space_group": "Fm-3m", "share_of_atoms": 0.2, "formation_energy_eV_per_atom": -2.213, "structure_is_from": "the Materials Project"}], "energy_above_that_mixture_meV_per_atom": 43, "lower_form_from_a_second_start": {"space_group": "P1", "cell": {"a": 5.116, "b": 5.025, "c": 9.918, "alpha": 70.52, "beta": 68.41, "gamma": 80.92}, "sites": [["Rb", "1a", 0, 0, 0], ["Rb", "1a", 0.2809, 0.4008, 0.4343], ["W", "1a", 0.6462, 0.6898, 0.7179], ["Cl", "1a", 0.3428, 0.049, 0.2054], ["F", "1a", -0.0048, 0.8624, 0.6051], ["F", "1a", 0.2939, 0.5229, 0.8296], ["F", "1a", 0.438, 1.045, 0.6935], ["F", "1a", 0.6825, 0.7336, 0.8925], ["F", "1a", 0.6217, 0.6419, 0.5403], ["F", "1a", 0.855, 0.3352, 0.7402]]}}, "notes_on_the_results": {"notes": ["The lowest orders that were compared lie within 1 meV per magnetic atom of each other, so in this method the crystal would order only below about 10 K, if at all, unless other pairs of spins couple more strongly.", "The crystal's relaxation moved far from the starting structure.", "Started from a learned potential's guess instead, DFT relaxes the crystal into another form, with space group P1 and 22.33 Å³ per atom, which is 8 meV per atom lower, and which the energy above the hull doesn't count. That form is ferromagnetic, with moments of up to 0.44 μB within atomic spheres.", "Neighbours in that form: Rb1 has 6 F at 2.85 to 3.44 Å and 2 Cl at 3.22 and 3.25 Å [1 more F at 3.76 Å]. Rb2 has 6 F at 2.91 to 3.30 Å and 2 Cl at 3.22 and 3.28 Å [1 more F at 3.91 Å]. W has 6 F (3 at 1.89, 1 at 1.91 and 2 at 1.92 Å) [WF₆ octahedron, angles 86 to 94°]. Cl has 4 Rb (2 at 3.22, 1 at 3.25 and 1 at 3.28 Å). F1, F2, F3 and F6 have 1 W at 1.89 to 1.92 Å and 2 Rb at 2.85 to 3.25 Å. F4 and F5 have 1 W at 1.89 to 1.91 Å and 2 Rb (1 at 2.91 and 1 at 3.30 to 3.44 Å). The shortest Rb–W distance is 3.88 Å.", "The other values and the later notes are of the crystal, and not of that form.", "The magnetic order is undecided, since the lowest states are too close to rank with confidence.", "The gap depends on the order: in r²SCAN+U and on the same k-points, another state, with opposed spins and no net moment, has a gap that is 0.05 eV wider.", "Occupations of the d shells' natural orbitals, out of 1 for each spin, with U = 3 eV on W: W, majority 0.97, 0.32, 0.31, 0.25, 0.24 and minority 0.31, 0.30, 0.23 × 2, 0.19.", "The electrons with a U may settle in several states, and this is the lowest that a search found in this cell.", "The band gap is indirect, from the zone-boundary point k = (0.5, 0, 0.5) to the zone-boundary point k = (0, 0, 0.5). Both edges of the gap belong to the majority spin. The least direct gap within one spin lies at the zone-boundary point k = (0.5, 0, 0.5). Here k is in the reciprocal axes of the conventional cell."]}, "run_times": {"relaxation_and_ground_state": ["The learned potential PET-MAD, first guess at the structure, which DFT may not use (10 atoms): 19 s on 4 vCPUs (AMD EPYC).", "r²SCAN+U single point, 24 runs (10 atoms): from 10 s (32 k-points, light settings) to 49 s (50 k-points, spin-polarised) on 4 vCPUs (Intel Xeon), summing to 11 min.", "r²SCAN+U single point, 24 runs (spin-polarised): from 8 s (20 atoms, 16 k-points, light settings) to 68 s (20 atoms, 120 k-points) on 16 vCPUs (Intel Xeon), summing to 9.5 min.", "r²SCAN+U search for the lowest filling of the orbitals, 4 runs (10 atoms, spin-polarised, light settings): from 29 s to 4.1 min (both of those: 18 k-points) on 4 vCPUs (Intel Xeon), summing to 6.9 min.", "r²SCAN+U relaxation, 6 runs (spin-polarised): from 13 s (10 atoms, 36 k-points, 2 steps) to 73 s (10 atoms, 50 k-points, 12 steps) on 16 vCPUs (Intel Xeon), summing to 4.5 min.", "r²SCAN+U single point with band energies, 2 runs (10 atoms, 240 k-points, spin-polarised): 32 s (bands at 53 k-points) and 51 s (bands at 190 k-points) on 16 vCPUs (Intel Xeon).", "r²SCAN+U single point with band energies (10 atoms, 36 k-points, bands at 16 k-points, spin-polarised): 55 s on 4 vCPUs (Intel Xeon).", "r²SCAN+U+SOC single point with band energies (10 atoms, 36 k-points, bands at 16 k-points): 29 s on 16 vCPUs (Intel Xeon).", "Together these used 5.5 vCPU-hours."]}}